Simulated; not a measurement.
{"formula": "AgBi2F8", "space_group": "C2/m", "property": "band gap", "method": {"name": "HSE06, without phonons or spin–orbit coupling, but for the values that name the coupling", "program": "dft", "known_error": "We have no test on such magnets, and in our tests on 44 magnetic insulators of 3d metals HSE06 missed the measured gap by 0.7 eV on average."}, "notes": ["Whether the gap is direct is judged in the zone of the magnetic cell, which is twice as large as the crystal's primitive cell and folds its bands.", "That is with the moments along c, and is only an estimate, since a magnet's band edges may be other states in the two methods.", "The remaining notes are on the crystal's structure and ground state.", "r²SCAN can choose the wrong magnetic order, or give one to a crystal that really has none."], "values": {"band_gap_eV": 1.76, "gap_type": "indirect", "least_direct_gap_eV": 1.92, "band_gap_with_spin_orbit_eV": 1.74, "sizes_of_the_largest_moments_within_atomic_spheres_μB": {"Ag": 0.62}}, "structure": {"cell": {"a": 14.717, "b": 3.631, "c": 5.823, "beta": 108.34}, "sites": [["Ag", "2a", 0, 0, 0], ["Bi", "4i", 0.3238, 0, 0.3122], ["F", "4i", 0.0943, 0, 0.4738], ["F", "4i", 0.1776, 0, 0.9681], ["F", "4i", 0.2857, 0, 0.6688], ["F", "4i", 0.4677, 0, 0.1726]], "relaxed_in": "r²SCAN", "starting_structure": "a calculated one from the Alexandria database"}, "ground_state": {"method": "r²SCAN", "program": "dft", "energy_above_hull_meV_per_atom": 49, "band_gap_eV": 0.5, "band_gap_with_spin_orbit_eV": 0.48, "magnetic_order": "antiferromagnetic"}, "notes_on_the_results": {"notes": ["The gap with spin–orbit coupling is HSE06's, less the 0.02 eV that the coupling takes from the gap in r²SCAN on this structure.", "The coupling changes the ground state's gap, and its direct gaps on average, by so little that the bands are taken not to be inverted by it."]}, "run_times": {"this_property": ["HSE06 single point with band energies (22 atoms, 36 k-points, bands at 9 k-points, spin-polarised): 1.7 min on 16 vCPUs (AMD EPYC)."]}}